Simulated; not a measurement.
{"formula": "DyCoH6", "space_group": "R-3m", "property": "refractive index and optical absorption", "method": {"name": "r²SCAN by independent particles, moved to HSE06's gap, without excitons, local fields, phonons or spin–orbit coupling", "program": "our DFT code"}, "notes": ["The 4f electrons of Dy are held in the core, so every transition from or to them is missing, and the real crystal can absorb light below these onsets.", "The onsets share the error of HSE06's gap. In our tests on eight compounds of Cr, Fe, Co or Ni without moments, HSE06's gap was always wider than the measured one, by 0.5 to 2.3 eV, about as much as it lay above plain r²SCAN's.", "Coordinates of k are in the reciprocal axes of the conventional cell.", "The remaining notes are on the crystal's structure and ground state.", "Dy is calculated as trivalent, with its 4f electrons held in the core, so their moment and levels are left out. Its PAW file is pslibrary's, regenerated with an added f projector that was set by agreement with VASP.", "The gap in r²SCAN is typically 20 to 30% too narrow, by our tests."], "caution": "Some of these results are doubtful; see the notes after them.", "values": {"refractive_index_at_long_wavelengths": 2.49, "electronic_permittivity": 6.2, "refractive_index_at_589_nm": 2.62, "refractive_index_at_589_nm_by_polarisation": {"across c": 2.59, "along c": 2.69}, "birefringence_at_long_wavelengths": 0.083, "birefringence_at_589_nm": 0.102, "abbe_number": null, "onset_of_direct_absorption_at_1_per_μm_eV": 3.49, "onset_above_band_gap_eV": 1.08, "onset_of_direct_absorption_at_10_per_μm_eV": 3.86, "direct_absorption_at_589_nm_per_μm": 0, "efficiency_of_an_ideal_solar_cell_0.5_μm_thick_by_direct_absorption_percent": 0.8}, "structure": {"cell": {"a": 4.279, "c": 11.014}, "sites": [["Dy", "3a", 0, 0, 0], ["Co", "3b", 0, 0, 0.5], ["H", "18h", 0.1645, 0.8355, 0.242]], "relaxed_in": "r²SCAN", "starting_structure": "a calculated one from the Alexandria database"}, "ground_state": {"method": "r²SCAN", "program": "our DFT code", "energy_above_hull_meV_per_atom": 0, "magnetic_order_without_4f_moments": "none"}, "notes_on_the_results": {"notes": ["The shift to HSE06's gap, of 1.15 eV, is probably set by d or f levels. It would then be false for the other transitions, and this spectrum far from the real one.", "Every transition is moved up by 1.15 eV, which makes the least direct gap 3.49 eV, as in HSE06. The band gap in HSE06 is 2.41 eV, and without phonons nothing is absorbed between the two.", "The transition across r²SCAN's least direct gap, at a point near k = (0, 0.38, 0.75), is weak: its Kane energy 2|p|²/m is 0.33 eV, as a mean over polarisations (0.36 across c and 0.26 along c). The first transition at that point whose mean Kane energy is 1 eV or more lies 0.92 eV higher.", "Up to 10 eV, the mean ε₂, smoothed by 0.1 eV, has peaks of 7.2 at 4.6 eV, 7.8 at 6.2 eV and 7.8 at 7.3 eV.", "The mean index rises by 0.1113 from 656 to 486 nm, for an Abbe number of 14.6, which doesn't count, since with phonons the crystal would absorb some of that light across its indirect gap.", "Sunlight (AM1.5G) offers 7.4 mA/cm² above the band gap of 2.41 eV, of which a film 500 nm thick on a mirror, with no reflection at its front, absorbs 0.4 by direct transitions. With only the radiative loss of a perfect absorber with that gap, a film's efficiency would be 0.8%. With so indirect a gap a real film also absorbs with a phonon's help, as silicon does, and could be far more efficient.", "If this gap lies between the filled and the empty d levels of Co, HSE06 may overstate it, since in pyrite it sets such levels over 1 eV farther apart than GW does (Zhang and Jiang, 2021, Front. Chem. 9, 747972). The onsets would then be too high, and the index too low."], "on_the_method": {"known_error": "In our test on pyrite, in which so large a shift was set by d levels, this method put the edge of absorption over 1 eV too high."}}, "run_times": {"this_property": ["Our DFT code, HSE06 single point with band energies (8 atoms, 196 k-points, bands at 4 k-points): 57 s on 16 vCPUs (Intel Xeon).", "Our DFT code, r²SCAN single point with independent-particle optics (8 atoms, 7×7×7 k-mesh, 45 bands, k·p interpolation between the k-points): 31 s on 4 vCPUs (Intel Xeon).", "Our DFT code, r²SCAN single point with independent-particle optics (8 atoms, 7×7×7 k-mesh, 1 k-point for the optics, 21 empty bands): 10 s on 4 vCPUs (Intel Xeon).", "Together these used 18 vCPU-minutes."]}}